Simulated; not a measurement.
{"formula": "Ca4IrGe", "space_group": "C2/c", "property": "magnetic moments under pressure", "method": {"name": "r²SCAN, from cells of slightly less and more volume with the shape and atoms relaxed, at 0 K", "program": "dft", "known_error": "In our tests of r²SCAN on three strongly magnetic metals, the net moment's fall with pressure was within 12% of the measured one in two of them, but three times too small in YFe₂, and in 29 crystals whose d ln m/d ln V was 1 or more, another meta-GGA found no magnetic order in half, and typically differed by a factor of two in the rest."}, "notes": ["The values leave out spin–orbit coupling."], "caution": "Some of these results are doubtful; see the notes after them.", "structure": {"cell": {"a": 9.158, "b": 13.527, "c": 6.304, "beta": 120.68}, "sites": [["Ca", "8f", 0.1209, 0.1728, 0.0823], ["Ca", "8f", 0.2068, 0.4416, 0.2826], ["Ir", "4e", 0, 0.0028, 0.25], ["Ge", "4e", 0, 0.6373, 0.25]], "relaxed_in": "r²SCAN", "starting_structure": "a calculated one from the Alexandria database"}, "values": {"log_moment_slope_with_log_volume": -3.18, "hydrostatic_bulk_modulus_GPa": 35.4}, "ground_state": {"method": "r²SCAN", "program": "dft", "energy_above_hull_meV_per_atom": 48, "magnetic_order": "ferromagnetic", "kind_of_order_is_decided_in_this_method": false}, "notes_on_the_results": {"notes": ["With 2% less and more volume (steps of 0.02 in ln V), and the shape and atoms relaxed, in the same magnetic order, the pressure changes by +0.73 and −0.68 GPa, which is a bulk modulus of 35.4 GPa. Each 1% of volume changes a by 0.36%, b by 0.34% and c by 0.46%, and the angles too.", "The integral of the spin density's size, which is 0.08 μB per atom, changes by +6.25% when squeezed and by −6.47% when stretched, so d ln m/d ln V is −3.18. The net moment changes by +0.024 and −0.024 μB per formula unit.", "Its elastic constants didn't settle whether the structure is mechanically stable, and these results are for it with its symmetry kept.", "The remaining notes are on the crystal's structure and ground state.", "The magnetic order is undecided, since no order with opposed spins was tried. DFT often gives a metal weak moments that the real one lacks, so this one's may not be real."]}, "run_times": {"this_property": ["r²SCAN relaxation in a fixed cell, 7 runs (12 atoms, 288 k-points, spin-polarised): from 63 s (2 steps) to 3.4 min (4 steps) on 16 vCPUs (Intel Xeon), summing to 14 min."]}}